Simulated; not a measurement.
{"formula": "La4Cu3Sb8", "space_group": "I-42m", "property": "orbital make-up of the electronic states", "method": {"name": "r²SCAN+rVV10, with Löwdin's projections of the states", "program": "our DFT code", "known_error": "In our tests on 61 crystals, our DFT code and VASP agreed within 0.05 eV on a centre and 1 point on a share nine times in ten, but another choice of orbitals often changes a share by 10 to 60% of itself, and typically moves a centre by 0.1 eV, or by 0.3 for an early metal's d and 0.7 for a metal's p."}, "notes": ["Our DFT code projects the states on free atoms' orbitals, made orthogonal by Löwdin's method, and our own script averages over energy, so counts and shares are approximate.", "A shell's centre is the mean energy of the middle 80% of its filled states, over all its element's atoms, and its marks are the means around their 10% and 90% points. Its count includes its share of the bonds, so a formally empty shell has one too.", "Energies are from the Fermi level, and states are counted down to −12 eV, or −17 for La 5d, Sb 5s and Sb 5p. A shell may have gaps between its marks, so its centre is a mean and needn't be a level. Weight in a distant band can pull a mark far out, and the centre too.", "Densities of states are of both spins, and are converged to about 5%, except beside narrow peaks and in dips. Those at the Fermi level are averaged over about 0.1 eV, so beside a steep edge they take in its tail.", "The rest of the states lies in shells that aren't named, such as most elements' outer s, or in no orbital, as between the atoms. Most metals' empty p shells aren't projected on, so their neighbours' counts and shares take in part of that weight.", "The d shell of La is wide enough to take in part of the neighbours' states, so its weight in the filled states and at the Fermi level can be too high.", "The f shell of La is empty in the free atom, so its count is mixed in from other states, and its weight in the filled states and at the Fermi level depends much on the projection.", "These states are calculated without spin–orbit coupling, which would split Sb 5p."], "structure": {"cell": {"a": 6.253, "c": 20.037}, "sites": [["La", "8i", 0.2491, 0.2491, 0.1205], ["Cu", "2a", 0, 0, 0], ["Cu", "4c", 0, 0.5, 0], ["Sb", "4d", 0, 0.5, 0.25], ["Sb", "4e", 0, 0, 0.2499], ["Sb", "8i", 0.2469, 0.2469, 0.4318]], "relaxed_in": "r²SCAN+rVV10", "starting_structure": "a calculated one from the Materials Project"}, "values": {"filled_shells": {"La 5d": {"electrons_per_atom": 2.2, "centre_eV": -2.62, "lower_mark_eV": null, "upper_mark_eV": -0.7}, "La 4f": {"electrons_per_atom": 0.2, "centre_eV": -1.54, "lower_mark_eV": -5.0, "upper_mark_eV": -0.2}, "Cu 3d": {"electrons_per_atom": 9.7, "centre_eV": -3.24, "lower_mark_eV": -4.0, "upper_mark_eV": -2.0}, "Sb 5s": {"electrons_per_atom": 1.6, "centre_eV": -9.27, "lower_mark_eV": -10.6, "upper_mark_eV": -5.2}, "Sb 5p": {"electrons_per_atom": 3.5, "centre_eV": -2.61, "lower_mark_eV": -5.2, "upper_mark_eV": -0.8}}, "states_at_the_fermi_level_per_eV_per_atom": 0.34, "mean_states_per_eV_per_atom_in_ranges_from_the_fermi_level": {"−1.5 to 0 eV": 0.56, "−0.3 to 0 eV": 0.35, "0 to 0.3 eV": 0.36, "0 to 1.5 eV": 0.27}, "shares_at_the_fermi_level_percent": {"Sb 5p": 59, "La 5d": 18, "La 4f": 8, "Cu 3d": 7, "Sb 5s": 4, "the rest": 4}, "states_at_the_fermi_level_per_eV_per_atom_of_its_element": {"La 5d": 0.23, "La 4f": 0.098, "Cu 3d": 0.12, "Sb 5s": 0.029, "Sb 5p": 0.38}}, "ground_state": {"method": "r²SCAN+rVV10", "program": "our DFT code", "energy_above_hull_meV_per_atom": 0, "magnetic_order": "none"}, "notes_on_the_results": {"notes": ["Part of La 5d lies far down, among the s bands, which pull its lower mark down to −8.1 eV, so that isn't given as a value.", "Within 1.5 eV of the Fermi level the density of states, per eV and atom and averaged over about 0.1 eV, is highest (1.04) at the lower end of that range. Within 1.5 eV of the Fermi level it is lowest (0.17) at +0.65 eV."]}, "run_times": {"this_property": ["Our DFT code, r²SCAN+rVV10 single point with density of states (15 atoms, 6×6×6 k-mesh, 11×11×11 k-mesh for the density of states): 1.7 min on 16 vCPUs (AMD EPYC)."]}}